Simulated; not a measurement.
{"formula": "CaSn(SO4)3", "space_group": "R3c", "property": "Pockels effect", "method": {"name": "r²SCAN perturbation theory for χ⁽²⁾, the Raman tensors, the Born charges and the vibrations at Γ, in a clamped cell at 0 K and at low optical frequency", "program": "The DFT code, with our own scripts for combining those by Veithen, Gonze and Ghosez's formula", "known_error": "The error of these figures isn't known, since our tests against measurement counted no such run."}, "notes": ["Where a cation has a lone pair, as Pb, Bi and Sn can, r²SCAN can greatly overstate the polar distortion, as it did in PbTiO₃ and Sn₂P₂S₆.", "The values leave out spin–orbit coupling.", "The remaining notes are on the crystal's structure and ground state.", "The gap in r²SCAN is typically 20 to 30% too narrow, by our tests."], "caution": "Some of these results are doubtful; see the notes after them.", "values": {"largest_r_pm_per_V": null, "largest_n3r_pm_per_V": null, "largest_n3r_over_the_permittivity_along_the_field_pm_per_V": null}, "structure": {"cell": {"a": 8.771, "c": 23.347}, "sites": [["Ca", "6a", 0, 0, -0.0019], ["Sn", "6a", 0, 0, 0.2083], ["S", "18b", 0.0803, 0.3644, 0.2786], ["O", "18b", 0.101, 0.2096, 0.2628], ["O", "18b", 0.0703, 0.4294, 0.6322], ["O", "18b", 0.1308, 0.4866, 0.2315], ["O", "18b", 0.2111, 0.4408, 0.3277]], "relaxed_in": "r²SCAN", "starting_structure": "a calculated one from the Materials Project"}, "ground_state": {"method": "r²SCAN", "program": "dft", "energy_above_hull_meV_per_atom": 0, "magnetic_order": "none"}, "notes_on_the_results": {"notes": ["This run failed a check, so its figures are only in these notes, as calculated, and aren't given as values. The polar vibrations' springs are so weak, above all that of the one at 28 cm⁻¹, that an error of 0.06 eV/Å² in the force constants could change the result by more than a quarter. That vibration's kinetic energy is 97% O.", "The electrons' response keeps r²SCAN's own gap, which is about 3.5 eV on its k-mesh, though a mesh can miss the band edges. The cell is clamped, as above its acoustic resonances, so the part that a piezoelectric strain adds is left out.", "r in pm/V, with its electrons' and its ions' parts in brackets, and x along a and z along c: r₃₃ = −0.70 (−0.70, 0.00), r₁₃ = +0.61 (−0.12, +0.73), r₂₂ = +0.51 (−0.16, +0.66), r₅₁ = −0.42 (−0.12, −0.30), and symmetry gives the rest.", "The largest coefficient for any polarisation of the light and direction of the field is 0.86 pm/V, for light polarised at θ = 76° from z and φ = 30° from x, and a field at θ = 52° from z and φ = −150° from x. The clamped permittivity along that field is 5.97.", "Of that coefficient, taken as positive, the electrons give −0.17 pm/V and the ions +1.02. The ions' largest part comes from the vibration at 28 cm⁻¹ (+0.42 pm/V, with its kinetic energy 97% on O). With the force constants stiffer by an assumed error of 0.06 eV/Å², the largest r would be about 0.60 pm/V. With them as much softer, it could change far more.", "The electrons' refractive index n at low frequency is 1.547 for light polarised across c and 1.548 along it. A field E changes the refractive index n by −n³rE/2.", "The product n³r reaches 3.17 pm/V, for about the same light and field as r.", "The ratio of n³r to the clamped permittivity along the field reaches 0.53 pm/V, for about the same light and field as r.", "The remaining notes are on the crystal's structure and ground state.", "The crystal's relaxation moved far from the starting structure."]}, "run_times": {"this_property": ["r²SCAN DFPT Raman tensors and χ⁽²⁾ with their ground state (34 atoms, 2×2×2 k-mesh, 3×3×3 k-mesh for the density and further k-points of its own for the field's response): 2.9 min on 16 vCPUs (Intel Xeon).", "r²SCAN DFPT Γ-point phonons, permittivity and Born charges with their ground state (34 atoms, 25 k-points, further k-points of its own for the field's response): 83 s on 16 vCPUs (AMD EPYC).", "Together these used 68 vCPU-minutes."]}}